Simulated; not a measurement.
{"formula": "C7H7BrO", "space_group": "P2_1", "property": "electric field gradients and quadrupole couplings", "method": {"name": "r²SCAN+rVV10", "program": "dft", "known_error": "In our tests on 74 crystals, 83 quadrupole couplings of various elements lay typically 10% from the measured ones, and within 25% four times in five, though small ones can be far off."}, "notes": ["The gradients are for atoms at rest. Vzz is the tensor's principal value of largest size. A coupling is the size of eQVzz/h, for the isotope's tabulated quadrupole moment Q (Stone, IAEA, INDC(NDS)-0833, 2021). A site's number counts its element's sites in the structure's order.", "Our tests had no ²H. Where water or a CH₃, NH₃ or NH₄ group turns, a measured coupling is an average, and can be far smaller.", "The remaining notes are on the crystal's structure and ground state.", "In a crystal of molecules, the gap in r²SCAN+rVV10 was typically 35 to 45% narrower than by G₀W₀ in our tests."], "caution": "Some of these results are doubtful; see the notes after them.", "values": {"sites": {"C1": {"Vzz_1e21_V_per_m2": 2.9, "asymmetry": 0.07}, "C2": {"Vzz_1e21_V_per_m2": 2.68, "asymmetry": 0.21}, "C3": {"Vzz_1e21_V_per_m2": -3.48, "asymmetry": 0.67}, "C4": {"Vzz_1e21_V_per_m2": 2.79, "asymmetry": 0.27}, "C5": {"Vzz_1e21_V_per_m2": 2.61, "asymmetry": 0.21}, "C6": {"Vzz_1e21_V_per_m2": 2.93, "asymmetry": 0.04}, "C7": {"Vzz_1e21_V_per_m2": 3.75, "asymmetry": 0.29}, "H1": {"Vzz_1e21_V_per_m2": 2.85, "asymmetry": 0.05, "isotope": "2H", "quadrupole_coupling_size_MHz": 0.197, "highest_NQR_line_MHz": 0.15}, "H2": {"Vzz_1e21_V_per_m2": 2.85, "asymmetry": 0.06, "isotope": "2H", "quadrupole_coupling_size_MHz": 0.197, "highest_NQR_line_MHz": 0.151}, "H3": {"Vzz_1e21_V_per_m2": 2.64, "asymmetry": 0.07, "isotope": "2H", "quadrupole_coupling_size_MHz": 0.183, "highest_NQR_line_MHz": 0.14}, "H4": {"Vzz_1e21_V_per_m2": 2.9, "asymmetry": 0.06, "isotope": "2H", "quadrupole_coupling_size_MHz": 0.2, "highest_NQR_line_MHz": 0.153}, "H5": {"Vzz_1e21_V_per_m2": 2.86, "asymmetry": 0.06, "isotope": "2H", "quadrupole_coupling_size_MHz": 0.197, "highest_NQR_line_MHz": 0.151}, "H6": {"Vzz_1e21_V_per_m2": 2.61, "asymmetry": 0.07, "isotope": "2H", "quadrupole_coupling_size_MHz": 0.18, "highest_NQR_line_MHz": 0.138}, "H7": {"Vzz_1e21_V_per_m2": 3.09, "asymmetry": 0.19, "isotope": "2H", "quadrupole_coupling_size_MHz": 0.213, "highest_NQR_line_MHz": 0.17}, "O": {"Vzz_1e21_V_per_m2": -15.7, "asymmetry": 0.96, "isotope": "17O", "quadrupole_coupling_size_MHz": 9.7, "highest_NQR_line_MHz": 2.58}, "Br": {"Vzz_1e21_V_per_m2": 72.6, "asymmetry": 0.1, "Vzz_axis": "towards a neighbouring C", "isotope": "79Br", "quadrupole_coupling_size_MHz": 542, "highest_NQR_line_MHz": 272}}}, "structure": {"cell": {"a": 5.969, "b": 4.731, "c": 12.087, "beta": 101}, "sites": [["C", "2a", 0.0145, 0, 0.1565], ["C", "2a", 0.0384, 0.7115, 0.6346], ["C", "2a", 0.1453, 0.2913, 0.3177], ["C", "2a", 0.1702, 0.4122, 0.7966], ["C", "2a", 0.1733, 0.1907, 0.2133], ["C", "2a", 0.1957, 0.5221, 0.6928], ["C", "2a", 0.3388, 0.1975, 0.854], ["H", "2a", 0.0349, 0.9202, 0.0748], ["H", "2a", 0.0602, 0.796, 0.554], ["H", "2a", 0.268, -0.0152, 0.8377], ["H", "2a", 0.3164, 0.257, 0.1764], ["H", "2a", 0.3413, 0.4607, 0.6566], ["H", "2a", 0.4943, 0.2091, 0.8184], ["H", "2a", 0.4655, 0.4137, 0.9895], ["O", "2a", 0.3917, 0.2276, 0.9736], ["Br", "2a", 0.3614, 0.5459, 0.4]], "relaxed_in": "r²SCAN+rVV10", "starting_structure": "a measured one from the Crystallography Open Database"}, "ground_state": {"method": "r²SCAN+rVV10", "program": "dft", "energy_above_hull_meV_per_atom": 193, "magnetic_order": "none"}, "notes_on_the_results": {"notes": ["Among the atoms of Br, Vzz lies along 2 different directions.", "By Löwdin's projections, Br's p orbital along the axis of Vzz holds 1.21 electrons, and the two across it 1.94 each on average. These counts move charge from anions to cations, so they compare only between sites with like neighbours, and to about 0.03 electron. In our tests such counts followed large changes of a gradient, but not always those of about 10%.", "Where the asymmetry is near 1, Vzz's sign and axis say little.", "The remaining notes are on the crystal's structure and ground state.", "Its volume ends 6% smaller than in the measured structure from which it began. The calculation leaves out thermal and zero-point expansion."]}, "run_times": {"this_property": ["r²SCAN+rVV10 single point with electric field gradients (32 atoms, 120 k-points): 15 s on 16 vCPUs (AMD EPYC).", "r²SCAN+rVV10 single point (32 atoms, 120 k-points): 16 s on 16 vCPUs (AMD EPYC).", "Together these used 8.3 vCPU-minutes."]}}